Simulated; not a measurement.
{"formula": "AgAlSnTe4", "space_group": "I-4", "property": "lattice thermal conductivity", "of": {"temperature_K": 300}, "method": {"name": "the phonons' Boltzmann equation with three-phonon, four-phonon and isotope scattering, and wave-like tunnelling between branches, on forces from r²SCAN+rVV10", "program": "The DFT code, phono3py 4.13 and FourPhonon 1.3, with our own scripts for the force constants", "known_error": "In our test of r²SCAN near 300 K on 44 crystals that are bonded in three dimensions, it lay typically 13% above single crystals' measured values and 50% above polycrystals', and one in ten was off by a factor of 2."}, "notes": ["The crystal is taken as perfectly ordered, and any mixing of its elements on one kind of site, as in a solid solution, would usually lower the conductivity, and greatly if their masses differ widely.", "The conductivity is a mean over directions, for the perfect lattice as it is at 0 K, whether or not that survives to this temperature.", "The force constants were fitted to the forces in 206 randomly displaced supercells, with Born charges found by perturbation theory with r²SCAN.", "The strongest bonds set the cubic forces' share, which says little of a loosely held atom.", "The carriers' medians are weighted by the heat that each mode carries, and that of the free path needn't be the product of the other two. These medians follow whichever modes still carry the heat, so more scattering can raise them.", "Branches are counted from the lowest at each wavevector.", "The phonons' mesh has 1,694 wavevectors, and a listed mode's share of the heat is that of all its equivalent wavevectors together. The modes nearest Γ also stand for the longer waves that the mesh misses, so their shares, and those of the lowest frequencies, depend on the mesh. The four-phonon rates are sampled at random, so the lifetime and share of a mode that is scattered mostly that way can be far off.", "Tunnelling between branches is in the conductivity, and is left out of the shares of the heat and of the medians.", "Wavevectors q are in the reciprocal axes of the conventional cell.", "The values leave out spin–orbit coupling.", "The remaining notes are on the crystal's structure and ground state.", "r²SCAN+rVV10 puts Cu's and Ag's filled d levels too high, so such a compound's gap is typically 0.6 to 1.1 eV too narrow, and can close.", "With spin–orbit coupling a gap in r²SCAN+rVV10 is usually too narrow, so it needn't be nearer the real one than the gap without."], "values": {"conductivity_W_per_m_K": 2.2, "conductivity_by_axis_W_per_m_K": {"a": 2.1, "b": 2.1, "c": 2.3}, "isotopically_pure_conductivity_W_per_m_K": 2.2, "conductivity_in_100_nm_grains_W_per_m_K": 1.3, "conductivity_by_axis_within_one_100_nm_grain_W_per_m_K": {"a": 1.3, "b": 1.3, "c": 1.4}, "frequency_below_which_heat_is_carried_in_100_nm_grains_cm-1": {"50%": 30, "90%": 55}, "percent_of_heat_by_the_lowest_three_branches_in_100_nm_grains": 79, "lattice_thermal_diffusivity_mm2_per_s": 1.8, "isochoric_heat_capacity_MJ_per_m3_K": 1.2, "heat_carriers": {"median_free_path_nm": 59, "median_speed_km_per_s": 1.5, "median_lifetime_ps": 37, "percent_of_heat_capacity_that_carries_half_the_heat": 1.1}, "frequency_below_which_heat_is_carried_cm-1": {"50%": 26, "90%": 46}, "percent_of_heat_by_frequency_cm-1": {"0 to 10": 10, "10 to 20": 25, "20 to 30": 27, "30 to 40": 23, "40 to 50": 6, "50 to 60": 4, "over 60": 4}, "percent_of_heat_by_branch": {"1": 34, "2": 31, "3": 22, "4": 2, "5": 3, "6": 3, "7 to 21": 5}, "modes_that_carry_the_most_heat": [{"branch": 3, "at": "q = (1/11, 0, 1/7)", "equivalent_wavevectors": 8, "frequency_cm-1": 20, "speed_km_per_s": 3.0, "lifetime_ps": 47, "percent_of_heat": 2.7}, {"branch": 3, "at": "q = (1/11, 0, 0)", "equivalent_wavevectors": 4, "frequency_cm-1": 14, "speed_km_per_s": 2.7, "lifetime_ps": 87, "percent_of_heat": 2.6}, {"branch": 1, "at": "q = (1/11, 0, 1/7)", "equivalent_wavevectors": 8, "frequency_cm-1": 8, "speed_km_per_s": 1.3, "lifetime_ps": 230, "percent_of_heat": 2.6}, {"branch": 2, "at": "q = (1/11, 0, 0)", "equivalent_wavevectors": 4, "frequency_cm-1": 10, "speed_km_per_s": 1.9, "lifetime_ps": 150, "percent_of_heat": 2.2}, {"branch": 1, "at": "q = (1/11, 0, 0)", "equivalent_wavevectors": 4, "frequency_cm-1": 9, "speed_km_per_s": 1.8, "lifetime_ps": 160, "percent_of_heat": 2.0}, {"branch": 3, "at": "q = (1/11, 1/11, 1/7)", "equivalent_wavevectors": 8, "frequency_cm-1": 26, "speed_km_per_s": 3.0, "lifetime_ps": 41, "percent_of_heat": 2.0}, {"branch": 2, "at": "q = (1/11, 0, 1/7)", "equivalent_wavevectors": 8, "frequency_cm-1": 12, "speed_km_per_s": 1.9, "lifetime_ps": 83, "percent_of_heat": 1.9}, {"branch": 3, "at": "q = (1/11, 0, 2/7)", "equivalent_wavevectors": 8, "frequency_cm-1": 29, "speed_km_per_s": 2.8, "lifetime_ps": 40, "percent_of_heat": 1.5}], "heat_capacity_weighted_anharmonic_linewidth_percent_of_frequency": 1.6, "cubic_forces_at_classical_thermal_displacements_percent_of_harmonic": 20, "four_phonon_percent_of_heat_carrying_phonons_scattering": 18, "tunnelling_percent_of_conductivity": 2}, "structure": {"cell": {"a": 6.252, "c": 11.812}, "sites": [["Ag", "2a", 0, 0, 0], ["Al", "2c", 0, 0.5, 0.25], ["Sn", "2b", 0, 0, 0.5], ["Te", "8g", 0.2382, 0.2608, 0.6424]], "relaxed_in": "r²SCAN+rVV10", "starting_structure": "a calculated one, made by putting other elements into a structure from the Materials Project or the Crystallography Open Database and relaxing it with the learned potential PET-OMat"}, "ground_state": {"method": "r²SCAN+rVV10", "program": "dft", "energy_above_hull_meV_per_atom": 8, "magnetic_order": "none"}, "notes_on_the_results": {"notes": ["The conductivity would be 26% higher without four-phonon scattering, and 1% lower in the relaxation-time approximation.", "Our own correction for the longest sound waves, which phono3py's mesh samples poorly, gives 10% of the conductivity.", "The grains' walls are taken to scatter every phonon. The conductivity in grains includes 0.04 W/(m K) of tunnelling, which was calculated again with the walls' scattering added to the modes' widths. The values by axis within one grain include tunnelling.", "By the fitted force constants, the lowest optical mode at Γ is 43 cm⁻¹, moving the atoms mostly perpendicular to c, with 62% of its kinetic energy on Te and 33% on Ag; and the lowest mode of the waves that double the cell, at q = (1/2, 1/2, 0), is 31 cm⁻¹, moving the atoms mostly perpendicular to c, with 46% of its kinetic energy on Te, 38% on Ag and 16% on Sn. Under 40 cm⁻¹ the fit can be off by tens of cm⁻¹, and can hide a weak instability. A mode can be low because its atoms are heavy, so these shares needn't show which atom is held most loosely.", "A separate calculation of its harmonic spectrum, by frozen waves, found no imaginary mode at its own wavevectors."]}, "run_times": {"this_property": ["Drawing of randomly displaced supercells: 1 s on 4 vCPUs (AMD EPYC).", "r²SCAN+rVV10 single point, 156 runs: from 8 s (35 atoms, 6 k-points) to 20 s (35 atoms, 12 k-points) on 16 vCPUs, summing to 32 min.", "r²SCAN+rVV10 single point, 54 runs (21 atoms): from 20 s (9 k-points) to 31 s (12 k-points) on 4 vCPUs (AMD EPYC), summing to 23 min.", "r²SCAN DFPT permittivity and Born charges with their ground state (7 atoms, 5×5×5 k-mesh, 7×7×7 k-mesh for the density and further k-points of its own for the field's response): 50 s on 16 vCPUs (AMD EPYC).", "phono3py and FourPhonon, phonon Boltzmann transport with three-phonon scattering and randomly sampled four-phonon processes, after a fit of force constants to given forces (7 atoms, 1,694 three-phonon q-points): 5.2 min on 16 vCPUs (AMD EPYC).", "Together these used 12 vCPU-hours."]}}